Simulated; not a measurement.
{"formula": "PbVO2(SeO3)F", "space_group": "Pbca", "property": "an insulator's optical gap, which is its quasiparticle gap less the exciton's binding", "method": {"name": "G₀W₀ with the Bethe–Salpeter equation, starting from the crystal as relaxed in r²SCAN", "program": "dft", "as_run": ["Optical gap by G₀W₀ and the Bethe–Salpeter equation, in the DFT code, from r²SCAN's states on its structure from r²SCAN. Spin–orbit coupling, phonons and the ions' screening are left out."], "by_quantity": ["optical gap: G₀W₀ and the Bethe–Salpeter equation, for the lowest exciton, which may be dark or indirect"], "in_general": "The lowest singlet exciton's binding energy is taken off G₀W₀'s gap from r²SCAN. Spin–orbit coupling, phonons and the ions' screening are left out. The result missed 45 measured optical gaps above 3 eV by 0.4 eV on average, against HSE06's 0.8. It averaged 0.3 eV too low above 5 eV. Those tests extrapolated the basis, where this calculation takes the DFT code's correction for it, and their errors needn't hold where compact d or f levels form a band edge. The DFT code calculates the quasiparticle levels and solves the equation. Our own scripts extrapolate both in k-points, apply the DFT code's correction for the incomplete basis, subtract the binding from the gap, and use the Wannier–Mott formula for an exciton that is too wide.", "caveats": ["No parameter was fitted to measurement, but r²SCAN is G₀W₀'s usual start here because it came nearest to measured gaps in tests, which may have included this crystal."]}, "notes": ["Optical gap by G₀W₀ and the Bethe–Salpeter equation, in the DFT code, from r²SCAN's states on its structure from r²SCAN. Spin–orbit coupling, phonons and the ions' screening are left out."], "caution": "Some of these results are doubtful; see the notes after them.", "values": {"optical_gap_by_G₀W₀_and_the_Bethe–Salpeter_equation_in_eV": 3.06, "energy_of_the_lowest_direct_exciton_by_G₀W₀_and_the_Bethe–Salpeter_equation_in_eV": 3.06, "excess_of_the_least_direct_gap_over_the_band_gap_by_G₀W₀_before_the_exciton_in_eV": 0, "binding_energy_of_the_exciton_that_the_optical_gap_counts_in_eV": 1.63, "band_gap_by_G₀W₀_before_the_exciton_in_eV": 4.69, "is_found_to_have_a_dark_or_weak_lowest_exciton_with_no_bright_line_within_0.4_eV_(counted_as_no_if_its_brightness_isn't_calculated)": true}, "structure": {"cell": {"a": 8.159, "b": 12.974, "c": 9.848}, "sites": [["Pb", "8c", 0.1463, 0.1744, 0.2387], ["V", "8c", 0.0821, 0.5969, 0.9492], ["Se", "8c", 0.1733, 0.5884, 0.5517], ["O", "8c", 0.0463, 0.016, 0.3732], ["O", "8c", 0.1323, 0.6074, 0.3873], ["O", "8c", 0.139, 0.1515, 0.5669], ["O", "8c", 0.1766, 0.6676, 0.8386], ["O", "8c", 0.2313, 0.0409, 0.055], ["F", "8c", 0.0974, 0.7011, 0.0999]], "relaxed_in": "r²SCAN", "starting_structure": "a measured one from the Crystallography Open Database"}, "notes_on_the_results": {"notes": ["Band gap by G₀W₀: 4.69 eV, direct, at Γ. Other k-points, in another valley or along a flat band, lie so near an edge in energy that whether the gap is direct is too close to tell. Taken at face value, the conduction band is 0.01 eV higher at the zone-boundary point k = (0, 0, 0.5) than at Γ. Here k is in the reciprocal axes of the conventional cell.", "On r²SCAN's bands, all moved by one shift, the equation binds the lowest singlet exciton by 1.63 eV below the least direct gap, with an electronic permittivity of 3.77 in the random-phase approximation, after numerical corrections to the 1.61 and 1.61 eV that meshes of 8 and 18 k-points give. On G₀W₀'s own levels, by a run on a coarse mesh, that becomes 1.63 eV.", "The lowest singlet is dark or weak. It sets the optical gap all the same, since it can still absorb a little, by itself or with a phonon. The first bright line lies about 747 meV above it.", "Optical gap: 3.06 eV, with a numerical error of about 0.26 eV. That error's share from the basis isn't measured for this crystal, but is taken as 40% of G₀W₀'s correction for it, and at least 0.25 eV.", "The compact d levels of V converge very slowly with the basis in GW, so where they form a band edge, the gap rests on the DFT code's correction for that basis, and may be off by a few tenths of an eV. But its accuracy isn't established for V, where the error may be larger. Spin–orbit coupling narrows r²SCAN's gap by 0.04 eV, which isn't included."], "on_the_method": {"caveats": ["The compact d levels of V converge very slowly with the basis in GW, so where they form a band edge, the gap rests on the DFT code's correction for that basis, and may be off by a few tenths of an eV. But its accuracy isn't established for V, where the error may be larger."], "uncertainty_of_the_calculation": {"optical gap": "0.26 eV"}}}, "run_times": {"this_calculation": ["G₀W₀@r²SCAN quasiparticle energies with their ground state, 2 runs (72 atoms, 2,687 bands, 100 eV screening cutoff): 2.4 min (4 k-points) and 3.6 min (8 k-points) on 60 vCPUs.", "G₀W₀@r²SCAN quasiparticle energies without the basis correction, with their ground state (72 atoms, 8 k-points, 2,687 bands, 100 eV screening cutoff): 5.0 min on 60 vCPUs (Intel Xeon).", "G₀W₀@r²SCAN quasiparticle energies with the basis correction, with their ground state (72 atoms, 8 k-points, 1,704 bands, 100 eV screening cutoff): 7.4 min on 60 vCPUs (Intel Xeon).", "r²SCAN single point with band energies, 4 runs (72 atoms): from 23 s (12 k-points, bands at 1 k-point) to 2.0 min (54 k-points, bands at 53 k-points) on 16 vCPUs (Intel Xeon), summing to 3.5 min.", "r²SCAN DFPT permittivity and Born charges with their ground state (72 atoms, 18 k-points, 4×4×4 k-mesh for the field's response in a reduced basis): 9.8 min on 32 vCPUs (AMD EPYC).", "BSE@r²SCAN singlet and triplet excitons with their ground state and RPA screening, 4 runs (72 atoms): from 4.7 min (8 k-points, 111 valence and 11 conduction bands, 837 empty bands in the screening, 50 eV screening cutoff) to 34 min (8 k-points, 111 valence and 22 conduction bands, 2,732 empty bands in the screening, 110 eV screening cutoff) on 32 vCPUs (AMD EPYC), summing to 65 min.", "BSE@r²SCAN singlet and triplet excitons with their ground state and RPA screening, out of memory (72 atoms, 8 k-points, 131 valence and 43 conduction bands, 2,732 empty bands in the screening, 110 eV screening cutoff): 2 s on 16 vCPUs (Intel Xeon).", "BSE@r²SCAN singlet and triplet excitons with their ground state and RPA screening, out of memory (72 atoms, 8 k-points, 131 valence and 43 conduction bands, 2,732 empty bands in the screening, 110 eV screening cutoff): 3 s on 60 vCPUs (AMD EPYC).", "BSE@G₀W₀@r²SCAN singlet exciton with its quasiparticle energies and ground state (72 atoms, 8 k-points, 111 valence and 11 conduction bands, 2,367 empty bands in the screening, 100 eV screening cutoff): 88 min on 32 vCPUs (AMD EPYC).", "r²SCAN+SOC single point with band energies (72 atoms, 12 k-points, with a search for the band edges over many further k-points): 1.9 min on 16 vCPUs (Intel Xeon).", "Together these used 107 vCPU-hours."]}}